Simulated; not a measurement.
{"formula": "MnFeAl12", "space_group": "Amm2", "property": "core-level shift in X-ray photoemission", "of": {"line": "Mn 2p", "reference": "ferromagnetic MnP, in space group 62"}, "method": {"name": "r²SCAN without spin–orbit coupling, with a core electron lifted to the Fermi level on one atom in a supercell of 56 atoms, and the valence electrons relaxed (ΔSCF). Our own script subtracts the reference crystal's result", "program": "VASP 6.6.1", "known_error": "Our only tests on magnets were ten lines of Fe, Co, Ni, NiO, Co₃Sn₂S₂, CuBi₂O₄ and VN (to which r²SCAN gives moments), of which divalent Cu's lay 1.5 eV below the measured one, and the others from 0.7 below to 0.4 above, while in ionic oxides without moments most lines were about 1 eV too high."}, "notes": ["A positive shift is a higher binding energy than the reference's. The initial-state part is from the level's depth in the ground state, and the screening part is positive where the hole is screened less well than in the reference. Satellites, vibrations and surfaces are left out.", "The level's depth is from the crystal's own cell, and the screening part from two runs of the supercell with the same settings, with the hole and without. There the hole's atom is a species of its own, and the others may have softer PAW files.", "The reference was calculated at its measured structure.", "The remaining notes are on the crystal's structure and ground state.", "r²SCAN puts the magnetic metals Cr, Fe and Co too low in energy beside many of their compounds, so one that has been made can seem unstable, most of all where that element is among its competing phases.", "r²SCAN can give a metal moments that are too large, or that the real one lacks, and can choose the wrong order."], "caution": "Some of these results are doubtful; see the notes after them.", "structure": {"cell": {"a": 8.72, "b": 7.449, "c": 6.405}, "sites": [["Mn", "2a", 0, 0, 0], ["Fe", "2b", 0.5, 0, 0.0773], ["Al", "4c", 0.1507, 0, 0.6819], ["Al", "4c", 0.3488, 0, 0.3909], ["Al", "4d", 0, 0.1827, 0.3279], ["Al", "4e", 0.5, 0.1828, 0.7484], ["Al", "8f", 0.2513, 0.1752, 0.0359]], "relaxed_in": "r²SCAN", "starting_structure": "a calculated one from the Materials Project"}, "values": {"binding_energy_shift_eV": null, "counted_from": "the Fermi level", "reference_counted_from": "the Fermi level"}, "ground_state": {"method": "r²SCAN", "program": "our DFT code", "energy_above_hull_meV_per_atom": 8, "magnetic_order": "antiferromagnetic"}, "notes_on_the_results": {"notes": ["Without any hole, VASP's electrons ended with other moments or a much narrower gap, and so not in the crystal's own state. These numbers are that other state's, and aren't counted as this crystal's values.", "These are the figures that aren't counted. Mn: 638.17 eV, which is 0.53 lower than in ferromagnetic MnP: −0.59 from the level's depth in the ground state, and +0.07 from the screening of the hole.", "The spins were started in the crystal's antiferromagnetic order. The calculated moment on Mn, if it is real, would split the line into a multiplet. That is left out, since the level is averaged over both spins, so a spectrum's tallest peak may lie elsewhere. The hole changes its atom's valence moment from 0.6 to 0.2 μB. A real line then has satellites, and this is the energy of its best screened part.", "In the reference, the hole changes its atom's moment from 1.9 to 0.3 μB, which is part of the screening there."]}, "run_times": {"this_property": ["VASP, r²SCAN ground state with its core levels, 2 runs (spin-polarised): 4.5 min (8 atoms, 896 k-points) and 25 min (28 atoms, 240 k-points) on 16 vCPUs.", "VASP, r²SCAN ΔSCF core-level binding energy from a ground state and a core-hole run, 2 runs (spin-polarised): 19 min (56 atoms, 32 k-points) and 39 min (32 atoms, 4×4×4 k-mesh) on 16 vCPUs.", "Together these used 23 vCPU-hours.", "Its runs, timed or not, include those on its reference."]}}